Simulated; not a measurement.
{"formula": "AgAlTeSe", "space_group": "Cc", "property": "orbital make-up of the electronic states", "method": {"name": "r²SCAN+rVV10, with Löwdin's projections of the states", "program": "our DFT code", "known_error": "In our tests on 61 crystals, our DFT code and VASP agreed within 0.05 eV on a centre and 1 point on a share nine times in ten, but another choice of orbitals often changes a share by 10 to 60% of itself, and typically moves a centre by 0.1 eV, or by 0.3 for an early metal's d and 0.7 for a metal's p."}, "notes": ["Our DFT code projects the states on free atoms' orbitals, made orthogonal by Löwdin's method, and our own script averages over energy, so counts and shares are approximate.", "A shell's centre is the mean energy of the middle 80% of its filled states, over all its element's atoms, and its marks are the means around their 10% and 90% points. Its count includes its share of the bonds, so a formally empty shell has one too.", "Energies are from the valence-band top, and states are counted down to −12 eV, or −17 for Al 3p, Te 5s, Te 5p and Se 4p. A shell may have gaps between its marks, so its centre is a mean and needn't be a level. Weight in a distant band can pull a mark far out, and the centre too.", "The shares of the highest filled and the lowest empty state are means over any states that are degenerate with them. Those within 0.3 eV can differ, since a flatter band nearby can outweigh that state.", "These states are calculated without spin–orbit coupling, which would split Se 4p and Te 5p.", "The remaining notes are on the crystal's structure and ground state.", "r²SCAN+rVV10 puts Cu's and Ag's filled d levels too high, so such a compound's gap is typically 0.6 to 1.1 eV too narrow, and can close."], "caution": "Some of these results are doubtful; see the notes after them.", "values": {"filled_shells": {"Ag 4d": {"electrons_per_atom": 9.9, "centre_eV": -3.4, "lower_mark_eV": -4.3, "upper_mark_eV": -1.6}, "Al 3p": {"electrons_per_atom": 1.7, "centre_eV": null, "lower_mark_eV": null, "upper_mark_eV": -1.6}, "Te 5s": {"electrons_per_atom": 1.7, "centre_eV": -11.14, "lower_mark_eV": -11.4, "upper_mark_eV": -7.5}, "Te 5p": {"electrons_per_atom": 4.6, "centre_eV": -2.44, "lower_mark_eV": -4.9, "upper_mark_eV": -0.4}, "Se 4p": {"electrons_per_atom": 4.7, "centre_eV": -3.18, "lower_mark_eV": -5.5, "upper_mark_eV": -0.9}}, "shares_within_0.3_eV_of_the_valence_band_top_percent": {"Te 5p": 54, "Se 4p": 20, "Ag 4d": 19, "Al 3p": 3, "the rest": 4}, "shares_within_0.3_eV_of_the_conduction_band_bottom_percent": {"Te 5s": 13, "Te 5p": 5, "Se 4p": 4, "Al 3p": 1, "Ag 4d": 1, "the rest": 76}, "shares_of_the_highest_filled_state_percent": {"Te 5p": 46, "Se 4p": 31, "Ag 4d": 19, "Al 3p": 1, "the rest": 3}, "shares_of_the_lowest_empty_state_percent": {"Te 5s": 15, "Te 5p": 1, "Se 4p": 1, "Al 3p": 1, "the rest": 82}}, "structure": {"cell": {"a": 8.705, "b": 8.71, "c": 7.09, "beta": 126.13}, "sites": [["Ag", "4a", 0, 0.1357, 0], ["Al", "4a", 0.023, 0.3859, 0.4986], ["Te", "4a", 0.1528, 0.1362, 0.7495], ["Se", "4a", 0.1247, 0.3927, 0.2487]], "relaxed_in": "r²SCAN+rVV10", "starting_structure": "a calculated one from the Open Quantum Materials Database"}, "ground_state": {"method": "r²SCAN+rVV10", "program": "our DFT code", "energy_above_hull_meV_per_atom": 25, "magnetic_order": "none"}, "notes_on_the_results": {"notes": ["Part of Al 3p lies far down, among the s bands, which pull its lower mark down to −12.8 eV, and can pull its centre too, which comes out at −5.43 eV, so neither is given as a value.", "The rest of the states lies in shells that aren't named, such as most elements' outer s, or in no orbital, as between the atoms. At the conduction-band bottom it is so large that the named shells are a poor description. Most metals' empty p shells aren't projected on, so their neighbours' counts and shares take in part of that weight."]}, "run_times": {"this_property": ["Our DFT code, r²SCAN+rVV10 single point with density of states (8 atoms, 5×5×5 k-mesh, 10×10×10 k-mesh for the density of states): 44 s on 16 vCPUs (AMD EPYC)."]}}